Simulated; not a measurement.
{"formula": "V2O5", "space_group": "P2_1/c", "property": "relaxed structure and formation energy", "method": {"name": "r²SCAN+rVV10", "program": "dft", "known_error": "On layered crystals in our tests, it missed measured formation enthalpies by 0.08 eV per atom and volumes by 1.9% on average. Its competing phases and elements may have used one too. Put on one zero, their energies agreed within 0.13 meV per atom in nine of ten, but about one magnetic run in fifty ended in another state."}, "notes": ["A learned potential took the relaxation's first steps, and DFT finished it. No distortion of lower symmetry was looked for, except any that an order of spins or orbitals brings, so the crystal may be unstable against one.", "The hull is built from a list of measured and predicted phases of these elements, in the same method. Most of those were relaxed by a learned potential and then loosely by DFT, which in a few left the potential's cell as it was.", "In our tests the cohesive energies of 22 transition metals missed by 0.4 eV per atom on average, and a compound carries its elements' errors in proportion.", "A label such as O1 counts that element's sites, in the structure's order.", "The formation energy is relative to bcc V and O₂ molecules.", "In our tests on thirteen oxides of pentavalent V, the gap in r²SCAN was from 13% narrower than the measured one to 30% wider, and more often wider."], "structure": {"cell": {"a": 5.078, "b": 5.363, "c": 7.907, "beta": 114.57}, "sites": [["V", "4e", 0.2901, 0.0352, 0.219], ["O", "2a", 0, 0, 0], ["O", "4e", 0.1864, 0.5587, 0.8712], ["O", "4e", 0.4305, 0.1573, 0.7801]], "relaxed_in": "r²SCAN+rVV10", "before_relaxation": {"source": "a calculated one from the Alexandria database", "space_group": "P2_1/c", "cell": {"a": 5.488, "b": 5.67, "c": 9.082, "beta": 119.94}, "sites": [["V", "4e", 0.2905, 0.0063, 0.2132], ["O", "2a", 0, 0, 0], ["O", "4e", 0.1795, 0.5587, 0.8431], ["O", "4e", 0.4586, 0.2083, 0.7702]]}}, "values": {"formation_energy_eV_per_atom": -2.444, "energy_above_hull_meV_per_atom": 63, "cohesive_energy_eV_per_atom": 5.89, "band_gap_eV": 2.45, "gap_is_direct": true, "least_direct_gap_eV": 2.45, "density_g_per_cm3": 3.08, "volume_Å3_per_atom": 13.99, "magnetic_order": "none", "dimensions_of_bonding": 2, "is_polar": false, "nearest_neighbours_Å": {"V–O": 1.58}, "neighbours": {"V": "4 O at 1.58 to 1.78 Å [VO₄ tetrahedron, uneven bonds, angles 107 to 116°]", "O1": "2 V at 1.76 Å (180° apart)", "O2": "1 V at 1.58 Å", "O3": "2 V at 1.75 and 1.78 Å (141° apart)"}, "shortest_distances_of_other_pairs_Å": {"V–V": 3.33}, "lowest_mixture_of_other_formulas": [{"formula": "V3O7", "space_group": "I4/mmm", "share_of_atoms": 0.952, "formation_energy_eV_per_atom": -2.563, "structure_is_from": "the Materials Project"}, {"formula": "O2", "space_group": "C2/m", "share_of_atoms": 0.048, "formation_energy_eV_per_atom": -0.068, "structure_is_from": "the Materials Project"}], "energy_above_that_mixture_meV_per_atom": 0}, "measured": ["Measured on V2O5 (Pmmn): band gap 2.34 eV.", "Measured on V2O5 (Pmmn): band gap 2.23 eV.", "Measured on V2O5 (Pmmn): cohesive energy 5.56 eV per atom.", "Measured on V2O5 (Pmmn): cohesive energy 5.6292 eV per atom (0 K).", "Measured on V2O5 (rhombic, Pmmn): density 3.357 g/cm³ (291 K).", "Measured on V2O5 (Pmmn): density 3.36 g/cm³ (293 K).", "Measured on V2O5 (Pmmn): density 3.34 g/cm³.", "Measured on V2O5 (orthorhombic, Pmmn): formation enthalpy -1551 kJ/mol (298 K).", "Measured on V2O5 (Pmmn): formation enthalpy -373 kcal/mol, or -2.31 eV/atom (298 K).", "Measured on V2O5 (Pmmn): formation enthalpy -373 kcal/mol (298 K).", "Measured on V2O5 (Pmmn): optical gap 2.31 eV (powder, diffuse reflectance).", "Measured on V2O5 (Pmmn): smallest direct gap 2.3 eV (powder, diffuse reflectance).", "Measured on V2O5 (Pmmn): volume 12.91 Å³/atom (diffraction).", "Measured on V2O5 (Pmmn): volume 12.80 Å³/atom (292 K, diffraction)."], "notes_on_the_results": {"notes": ["Through its 4 O, V shares corners with 3 V (V–O–V 141 to 180°).", "The strongest bonds, judged by their lengths, form layers, and the shortest contact between those is O–O at 2.89 Å.", "The crystal lies 63 meV per atom above another structure of this formula, one from our own calculations in space group P4/n. That structure has a formation energy of −2.507 eV per atom and 12.1 Å³ per atom, and is listed with 14 atoms in its primitive cell. On its own mesh of k-points, that structure's gap is 1.6 eV in r²SCAN+rVV10.", "Another structure of this formula, a measured one (COD 2020756) in space group Pmmn, lies 49 meV per atom below the crystal.", "No moments survive from a start with parallel spins.", "The band gap is direct, at Γ."]}, "run_times": {"relaxation_and_ground_state": ["The learned potential PET-OMat, first guess at the structure, which DFT may not use (14 atoms): 9 s on 4 vCPUs (AMD EPYC).", "r²SCAN+rVV10 single point (14 atoms, 36 k-points, spin-polarised): 11 s on 4 vCPUs (AMD EPYC).", "r²SCAN+rVV10 relaxation, 3 runs (14 atoms): from 5 s (48 k-points, 2 steps) to 11 s (36 k-points, 11 steps) on 16 vCPUs (AMD EPYC), summing to 24 s.", "r²SCAN+rVV10 single point with band energies (14 atoms, 48 k-points, bands at 120 k-points): 7 s on 16 vCPUs (AMD EPYC).", "r²SCAN+rVV10 single point with band energies (14 atoms, 48 k-points, bands at 20 k-points): 10 s on 4 vCPUs (AMD EPYC).", "Together these used 10 vCPU-minutes."]}}